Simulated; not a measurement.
{"formula": "MoMnFe", "space_group": "Imma", "property": "orbital make-up of the electronic states", "method": {"name": "r²SCAN, with Löwdin's projections of the states", "program": "our DFT code", "known_error": "In our tests on 61 crystals, our DFT code and VASP agreed within 0.05 eV on a centre and 1 point on a share nine times in ten, but another choice of orbitals often changes a share by 10 to 60% of itself, and typically moves a centre by 0.1 eV, or by 0.3 for an early metal's d and 0.7 for a metal's p."}, "notes": ["Our DFT code projects the states on free atoms' orbitals, made orthogonal by Löwdin's method, and our own script averages over energy, so counts and shares are approximate.", "A shell's centre is the mean energy of the middle 80% of its filled states, over all its element's atoms, and its marks are the means around their 10% and 90% points. Its count includes its share of the bonds, so a formally empty shell has one too.", "Energies are from the Fermi level, and states are counted down to −12 eV, or −17 for Mo 4d. A shell may have gaps between its marks, so its centre is a mean and needn't be a level. Weight in a distant band can pull a mark far out, and the centre too.", "Densities of states are of both spins, and are converged to about 5%, except beside narrow peaks and in dips. Those at the Fermi level are averaged over about 0.1 eV, so beside a steep edge they take in its tail.", "The rest of the states lies in shells that aren't named, such as most elements' outer s, or in no orbital, as between the atoms. Most metals' empty p shells aren't projected on, so their neighbours' counts and shares take in part of that weight.", "The remaining notes are on the crystal's structure and ground state.", "r²SCAN puts the magnetic metals Cr, Fe and Co too low in energy beside many of their compounds, so one that has been made can seem unstable, most of all where that element is among its competing phases.", "r²SCAN can give a metal moments that are too large, or that the real one lacks, and can choose the wrong order."], "caution": "The crystal's structure or ground state is in some doubt; see the notes after the results.", "structure": {"cell": {"a": 4.741, "b": 4.729, "c": 6.834}, "sites": [["Mo", "4e", 0, 0.25, 0.6241], ["Mn", "4c", 0.25, 0.25, 0.25], ["Fe", "4a", 0, 0, 0]], "relaxed_in": "r²SCAN", "starting_structure": "a calculated one from the Alexandria database"}, "values": {"filled_shells": {"Mo 4d": {"electrons_per_atom": 5.4, "centre_eV": -2.4, "lower_mark_eV": -4.7, "upper_mark_eV": -0.5}, "Mn 3d": {"electrons_per_atom": 5.7, "centre_eV": -2.81, "lower_mark_eV": -4.6, "upper_mark_eV": -0.7}, "Fe 3d": {"electrons_per_atom": 6.8, "centre_eV": -2.38, "lower_mark_eV": -4.4, "upper_mark_eV": -0.6}}, "states_at_the_fermi_level_per_eV_per_atom": 0.89, "mean_states_per_eV_per_atom_in_ranges_from_the_fermi_level": {"−1.5 to 0 eV": 1.2, "−0.3 to 0 eV": 0.95, "0 to 0.3 eV": 0.86, "0 to 1.5 eV": 0.98}, "shares_at_the_fermi_level_percent": {"Mo 4d": 35, "Fe 3d": 33, "Mn 3d": 24, "the rest": 9}, "states_at_the_fermi_level_per_eV_per_atom_of_its_element": {"Mo 4d": 0.92, "Mn 3d": 0.64, "Fe 3d": 0.87}}, "ground_state": {"method": "r²SCAN", "program": "our DFT code", "energy_above_hull_meV_per_atom": 172, "magnetic_order": "ferrimagnetic"}, "notes_on_the_results": {"notes": ["Within 1.5 eV of the Fermi level the density of states, per eV and atom and averaged over about 0.1 eV, is highest (1.54) at the lower end of that range. Within 1.5 eV of the Fermi level it is lowest (0.67) at +0.35 eV.", "The remaining notes are on the crystal's structure and ground state.", "In its magnetic order, a distortion strains the crystal by up to 1.1% and shifts atoms by up to 0.01 Å, which is averaged out in the structure that is given."]}, "run_times": {"this_property": ["Our DFT code, r²SCAN single point with density of states (6 atoms, 900 k-points, 6,137-point k-mesh for the density of states, spin-polarised): 2.4 min on 16 vCPUs (Intel Xeon)."]}}